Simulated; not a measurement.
{"title": "HCl breaking the Si–Si back bond of (*Si)(*SiH)SiF₂, on Si(110), with one H on each top Si atom (after 1 HF)", "sort": "cleavage of a back bond", "process": "chemical etching, by neutral molecules or atoms in a vacuum, with no ions, light or solvent", "equation": "(*Si)(*SiH)SiF₂ + HCl(g) → (*SiH)SiClF₂ + *SiH", "notation": "A star marks an atom that is bound to the rest of the solid, a dot a dangling bond, and (g) one molecule or atom in the gas.", "surface": "Si(110), with one H on each top Si atom. On the reacting Si atom, F took the place of H. The surface had already been through (*Si)(*SiH)₂SiF + HF(g) → (*Si)(*SiH)SiF₂ + *SiH₂. Each earlier step gave the lowest such product that a search found, whatever its barrier.", "molecules": ["HCl, hydrogen chloride"], "series": [{"series": "A molecule breaks one of a surface atom's bonds (the proton's relay: none; the surface: Si(110), with one H on each top Si atom; the site: 1; the bond: to *Si (a back bond); the atom's end groups: F₂; the atom's bonds to the solid: 2; the earlier steps: 1 × HF)", "what_changes": "the etchant", "here": "HCl"}, {"series": "A molecule breaks one of a surface atom's bonds (the etchant: HCl; the proton's relay: none; the surface: Si(110), with one H on each top Si atom; the site: 1; the atom's end groups: F₂; the atom's bonds to the solid: 2; the earlier steps: 1 × HF; the kind of bond: one to the solid)", "what_changes": "the bond", "here": "to *Si (a back bond)"}, {"series": "A molecule breaks one of a surface atom's bonds (the etchant: HCl; the proton's relay: none; the atom's end groups: F₂; the atom's bonds to the solid: 2; the earlier steps: 1 × HF; the kind of bond: one to the solid)", "what_changes": "the surface and its site, and where an atom has unlike bonds the one that breaks", "here": "Si(110), with one H on each top Si atom; site 1; (*Si)(*SiH)SiF₂; bond to *Si (a back bond)"}, {"series": "A molecule breaks one of a surface atom's bonds (the etchant: HCl; the proton's relay: none; the surface: Si(110), with one H on each top Si atom; the site: 1; the atom's end groups at first: F; the kind of bond: one to the solid; the earlier steps' gas: HF)", "what_changes": "the number of earlier steps on that atom, and where an atom has unlike bonds the one that breaks", "here": "1, (*Si)(*SiH)SiF₂, bond to *Si (a back bond)"}], "method": {"slab": "The slab was cut from the bulk crystal, with 5 atomic layers and an H-capped back. The lowest layer and its H are held. For this record DFT relaxed all but the 24 held atoms of the slab's 86 (Si₆₀H₂₄F₂), in a periodic cell of 11.53 by 10.87 Å at 90° (1.25 nm²) that is 25 Å high. The cell's sides and the held atoms' places were set beforehand, with our DFT code, another plane-wave PAW code.", "dft": "Plane-wave PAW DFT in VASP 6.6.1, with a cutoff of 500 eV, a 2×2 mesh of k-points shifted from Γ by 0.5 and 0.5 of a step, Gaussian smearing of 0.01 eV and a dipole correction. Each gas is one molecule in a box, at the same cutoff. The PAW datasets are VASP's Cl_h, F_GW_new, H_GW and Si, whose projectors are applied in real space on slabs. Structures were converged on r²SCAN+rVV10's own forces, to 0.03 eV/Å unless a doubt says otherwise, by our optimiser, in which a learned potential only chooses the next point. Each energy is then a single point from a fresh start, with its total moment held at a whole number. Where a closed shell on a slab had orbitals that polarise easily, or a narrow gap, a start with opposed moments was tried too, and a triplet if that won, if the gap was narrow or, in r²SCAN+rVV10, if one atom had filled and empty levels close together. A molecule with a small gap was tried at other total moments. Other methods began from r²SCAN+rVV10's moments, and on a slab kept an open shell's total. The lowest state is given, and that search can miss a lower one. The values in HSE06-D3(BJ), rev-vdW-DF2 and RPBE are such single points on r²SCAN+rVV10's structures, and not those methods' own minima or saddles. RPBE has no dispersion term, so can put a state that dispersion binds, as it does a large adsorbed molecule, far too high. Short launches in RPBE start each run, seed its spins, and print the charges of r²SCAN+rVV10's orbitals, which they then hold still. Their energies and forces, of which VASP can warn, aren't used. HSE06's exact exchange is on VASP's coarser grid (PRECFOCK = Fast), which by an estimate puts about 1% of such cases off by 0.02 to 0.05 eV, or over 10% of a small value.", "search": "Paths were searched with the potential PET-MAD (PET-MAD-S 1.6, learned from r²SCAN without spin), with D3(BJ) added. From 1 choice of reacting atoms it relaxed 98 poses with the bonds half made, tried to climb from 4 of them to saddles, and drove the bonds from 10 other starts, and found 6 paths, repeats included. 2 of the lowest paths were then tried in DFT. The record gives one that runs downhill from the gas if there is one, and otherwise the lowest, preferring those without side reactions. Each saddle has a negative curvature in DFT, and was followed down on both sides. A lower path, or another reaction altogether, may exist. Any barrier between the gas and the path's start wasn't searched for in DFT. Beside those counts, a second search from 23 new starts, with another learned potential, offered DFT one further path. The path that is given came from it. The lowest product was also sought by a second search, from new starts.", "clusters": "A value “on a cluster” is the slab's in HSE06-D3(BJ), plus the named method's less HSE06-D3(BJ)'s on H17ClF2Si7, which is cut from each structure around the reacting atoms, with H on its 13 cut bonds. A gas is its own cluster. Those runs are PySCF's, all-electron and scalar-relativistic (X2C), with density fitting and no counterpoise correction. The functionals are in x2c-TZVPPall with added diffuse functions, and the VV10 and rVV10 terms are evaluated on densities that were converged without them. CCSD(T) is on restricted Hartree–Fock orbitals in x2c-TZVPPall, with a frozen core, and without the empty natural orbitals that MP2 and HSE06 hardly fill. MP2 adds those orbitals and the step to x2c-QZVPPall with diffuse functions, without extrapolating. Whatever the cluster leaves out, such as most of a molecule's binding by dispersion, stays the hybrid's. As a test of the cut, the change from r²SCAN+rVV10 to HSE06-D3(BJ) in the barrier differs by 0.08 eV between cluster and slab, or 4% of that value. In six steps of deposition, ωB97M-V's values on a cluster lay a mean 0.07 eV (6%) from its values on the whole slab in our DFT code, mostly binding more, and 0.19 eV (25%) for one adsorption.", "zero_point_terms": "They are harmonic, from the vibrations of 11 atoms at and around the reacting bonds, with all the others held. DFT's are from central differences of 0.03 Å, which soften the turning of an X–H, so that a free H₂'s or HF's reads up to about 200i cm⁻¹. "}, "known_errors": ["Where 17 saddles from the same search were set against experiments, mostly for small molecules on silicon and metals, r²SCAN+rVV10's energy from the gas was off by 0.38 eV on average (70% of their mean size), and too low in 16. Against seven measured activation energies of eliminations from silanes, halodisilanes and germanes in the gas, r²SCAN+rVV10 with zero-point terms was off by 0.18 eV on average (8%), and missed our mark on the changes between like reactions (0.28 eV off, or about 100% of their mean size). On those molecules ωB97M-V (7%) and CCSD(T) (5%) met our marks. The highest step of one atom's removal didn't predict the measured activation energies of eight whole etches of Si and SiO₂, and missed our mark. Three of those, all by halogens or their atoms, had a stage for which no path to a stable product was found, and the other five were off by 0.8 eV on average (about 80%). These checks, and any counts of repeated searches, are from calculations in our DFT code, another code. The quickest 26 of 28 steps that were searched afresh in both codes had the same sort of outcome, though in one a search found only a part of the path. Their r²SCAN+rVV10 barriers and other energies differed by a mean 0.018 eV (under 2%), and by at most 0.05 eV but for two reaction energies (0.13 and 0.28 eV), whose searches probably found different products. The other 2 weren't compared.", "In a random 44 steps with a whole barrier, a harder search from another seed moved that by a mean 0.04 eV (3%), and lowered no highest saddle by over 0.05 eV, but in two it found only a barrier 0.3 or 0.5 eV (5 or 48%) higher. Of eight with a partial or stray path, it lowered one by 1.05 eV (75% of those barriers' mean). Of 11 with no barrier, it gave a saddle in one. ", "Energies are electronic ones, extrapolated to no smearing, with no zero-point, thermal or entropy terms and no spin–orbit coupling. They hold for this slab and coverage, and the slab's size wasn't varied for this case.", "A surface that earlier steps prepared may not be in its lowest form. ", "An earlier step can leave the site far uphill, by up to 4 eV on diamond and SiC and about 1 eV on H-ended (110) faces of Si and Ge. The next step can relieve that strain, which may then be half or more of its reaction energy."], "reacting_bonds": {"mechanism_searched": "The reacting Si atom gains Cl, and the Si atom from which it parts gains H.", "site_and_mechanism": "directly", "bonds_to_form": ["Si49–Cl87", "Si46–H88"], "bonds_to_break": ["Cl87–H88", "Si49–Si46"]}, "outcome": "One saddle was found on the path.", "values": [{"quantity": "barrier", "definition": "The energy of the saddle less that of the adsorbed complex. The path itself starts 0.03 eV above the latter, and no barrier between those two was calculated.", "eV": {"r²SCAN+rVV10": 1.86, "CCSD(T) on a cluster": 2.18, "HSE06-D3(BJ)": 1.89, "rev-vdW-DF2": 1.76, "RPBE": 2.08, "ωB97M-V on a cluster": 2.09}, "agreement": "The slab's 3 methods with dispersion span 0.13 eV, or 7% of r²SCAN+rVV10's value.", "zero_point_term_to_add_eV": {"r²SCAN+rVV10": -0.08}}, {"quantity": "saddle's energy from the gas", "definition": "The energy of the saddle less that of the reactants apart. It's negative where the saddle lies below the gas's level.", "eV": {"r²SCAN+rVV10": 1.62, "CCSD(T) on a cluster": 1.97, "HSE06-D3(BJ)": 1.65, "rev-vdW-DF2": 1.53, "RPBE": 2.1, "ωB97M-V on a cluster": 1.87}, "agreement": "The slab's 3 methods with dispersion agree on the sign, and span 0.12 eV, or 7% of r²SCAN+rVV10's value. RPBE, without dispersion, has the same sign as r²SCAN+rVV10.", "zero_point_term_to_add_eV": {"r²SCAN+rVV10": -0.04}}, {"quantity": "reverse barrier", "definition": "The energy of the saddle less that of the path's end.", "eV": {"r²SCAN+rVV10": 3.1, "CCSD(T) on a cluster": 3.49, "HSE06-D3(BJ)": 3.03, "rev-vdW-DF2": 2.93, "RPBE": 3.39, "ωB97M-V on a cluster": 3.44}, "agreement": "The slab's 3 methods with dispersion span 0.17 eV, or 5% of r²SCAN+rVV10's value.", "zero_point_term_to_add_eV": {"r²SCAN+rVV10": -0.11}}, {"quantity": "adsorption energy", "definition": "The energy of the adsorbed complex less that of the reactants apart. It's negative where the gas binds, before it reacts. Only places near the reacting sites were searched.", "eV": {"r²SCAN+rVV10": -0.24, "CCSD(T) on a cluster": -0.21, "HSE06-D3(BJ)": -0.24, "rev-vdW-DF2": -0.23, "RPBE": 0.01, "ωB97M-V on a cluster": -0.22}, "agreement": "The slab's 3 methods with dispersion agree on the sign, and span 0.01 eV, or 4% of r²SCAN+rVV10's value.", "zero_point_term_to_add_eV": {"r²SCAN+rVV10": 0.04}}, {"quantity": "reaction energy", "definition": "The energy of the path's end less that of the reactants apart. It's negative where the step releases energy. The product is the minimum in which this path ends, and may not be the lowest.", "eV": {"r²SCAN+rVV10": -1.49, "CCSD(T) on a cluster": -1.52, "HSE06-D3(BJ)": -1.38, "rev-vdW-DF2": -1.4, "RPBE": -1.29, "ωB97M-V on a cluster": -1.57}, "agreement": "The slab's 3 methods with dispersion agree on the sign, and span 0.11 eV, or 7% of r²SCAN+rVV10's value. RPBE, without dispersion, has the same sign as r²SCAN+rVV10.", "zero_point_term_to_add_eV": {"r²SCAN+rVV10": 0.07}}], "rate_constants": {"about": "log₁₀ of rates in s⁻¹ over one saddle at one site, by harmonic transition-state theory. Each takes its method's energies, and r²SCAN+rVV10's quantum vibrations of the atoms that the zero-point terms cover, with those under 50 cm⁻¹ raised to that. The spread is that of the methods with dispersion. It isn't the whole error, since tunnelling, other paths, anharmonic motion and the other atoms' entropy are left out. None is given where a barrier is too low for the theory, or from a molecule that the method binds by under 3kT. They haven't been checked against measurements, and aren't rates of growth or etching.", "tables": [{"of": "From the gas over the saddle. It's for a free site and an ideal gas at 1 Torr, and holds while adsorbed molecules mostly desorb again. None is given where they would mostly fill the site.", "rates": [{"celsius": 25, "log10_per_second": {"r²SCAN+rVV10": -23.9, "CCSD(T) on a cluster": -29.9, "HSE06-D3(BJ)": -24.4, "rev-vdW-DF2": -22.5, "RPBE": -32.0, "ωB97M-V on a cluster": -28.2}, "spread_in_decades": 7.4}, {"celsius": 250, "log10_per_second": {"r²SCAN+rVV10": -12.4, "CCSD(T) on a cluster": -15.8, "HSE06-D3(BJ)": -12.7, "rev-vdW-DF2": -11.6, "RPBE": -17.0, "ωB97M-V on a cluster": -14.9}, "spread_in_decades": 4.2}, {"celsius": 600, "log10_per_second": {"r²SCAN+rVV10": -6.2, "CCSD(T) on a cluster": -8.2, "HSE06-D3(BJ)": -6.3, "rev-vdW-DF2": -5.7, "RPBE": -8.9, "ωB97M-V on a cluster": -7.6}, "spread_in_decades": 2.5}]}, {"of": "From the adsorbed complex over the saddle. The molecule can desorb instead, so this doesn't rank gases by how readily they react.", "rates": [{"celsius": 25, "log10_per_second": {"r²SCAN+rVV10": -18.2, "CCSD(T) on a cluster": -23.8, "HSE06-D3(BJ)": -18.8, "rev-vdW-DF2": -16.7, "RPBE": null, "ωB97M-V on a cluster": -22.2}, "spread_in_decades": 7.1}, {"celsius": 250, "log10_per_second": {"r²SCAN+rVV10": -5.4, "CCSD(T) on a cluster": -8.5, "HSE06-D3(BJ)": -5.7, "rev-vdW-DF2": -4.5, "RPBE": null, "ωB97M-V on a cluster": -7.6}, "spread_in_decades": 4.0}]}, {"of": "Backwards from the path's end over the saddle.", "rates": [{"celsius": 25, "log10_per_second": {"r²SCAN+rVV10": -38.5, "CCSD(T) on a cluster": -45.1, "HSE06-D3(BJ)": -37.2, "rev-vdW-DF2": -35.6, "RPBE": -43.3, "ωB97M-V on a cluster": -44.1}, "spread_in_decades": 9.5}, {"celsius": 250, "log10_per_second": {"r²SCAN+rVV10": -16.5, "CCSD(T) on a cluster": -20.3, "HSE06-D3(BJ)": -15.8, "rev-vdW-DF2": -14.9, "RPBE": -19.3, "ωB97M-V on a cluster": -19.7}, "spread_in_decades": 5.4}, {"celsius": 600, "log10_per_second": {"r²SCAN+rVV10": -4.8, "CCSD(T) on a cluster": -7.0, "HSE06-D3(BJ)": -4.4, "rev-vdW-DF2": -3.8, "RPBE": -6.4, "ωB97M-V on a cluster": -6.7}, "spread_in_decades": 3.2}]}]}, "notes": ["A separate search over sites and conformers found no product of this equation alone that lies more than 0.05 eV below this path's."], "states": {"about": "All of these are r²SCAN+rVV10's, unless a key names another method. An atom's number is its place in the cell, and a bonded neighbour is any atom within about 1.3 times the sum of the covalent radii, which at a saddle can be a mere contact. Energies count from the surface before the step, with any arriving gas far away. An imaginary wavenumber is from DFT's curvature along a direction that the optimiser's model gave, so its size is roughly a lower limit. Stiff vibrations are the harmonic ones above 1300 cm⁻¹, of the atoms around the reacting bonds alone. A slab's gap and edges are those of the whole thin slab at its k-points, surface states and underside included, so they aren't the material's own. Those points omit Γ, so they can overstate even the slab's gap, and serve only to compare states. Where a molecule has no bound empty level, its LUMO is a state of its box. The dipole is the whole cell's, and is positive where its positive end is on top. Bader's charges are left out where their basins were doubtful, and on a slab with covalent bonds between like atoms, where their signs can mislead. Hirshfeld's are on another scale, and are usually several times smaller. ", "in_order": [{"state": "the surface before the step", "is": "a minimum", "lengths_Å": {"Si49–Si46": 2.38}, "stiff_vibrations_per_cm": [2155], "bonded_neighbours_Å": {"Si46": "Si37 2.35, Si39 2.35, Si49 2.38, Si28 2.39", "Si49": "F85 1.62, F84 1.62, Si58 2.35, Si46 2.38"}, "hirshfeld_charges_e": {"Si46": 0.0, "Si49": 0.3}, "gap_eV": {"r²SCAN+rVV10": 2.05, "HSE06-D3(BJ)": 2.49}, "band_edges_from_the_vacuum_eV": {"r²SCAN+rVV10": {"highest_filled": -5.5, "lowest_empty": -3.45}, "HSE06-D3(BJ)": {"highest_filled": -5.75, "lowest_empty": -3.26}}, "dipole_e_Å": -0.15}, {"state": "the arriving gas", "is": "a molecule of HCl", "lengths_Å": {"Cl87–H88": 1.28}, "stiff_vibrations_per_cm": [2979], "bonded_neighbours_Å": {"Cl87": "H88 1.28", "H88": "Cl87 1.28"}, "hirshfeld_charges_e": {"Cl87": -0.11, "H88": 0.11}, "homo_lumo_gap_eV": {"r²SCAN+rVV10": 7.79, "HSE06-D3(BJ)": 8.3}}, {"state": "the adsorbed complex", "is": "a minimum off the path, the lowest that was found with the gas whole, which may lie at another site", "energy_eV": -0.24, "lengths_Å": {"Cl87–H88": 1.29, "H88–F84": 2.01, "Cl87–F84": 3.29}, "stiff_vibrations_per_cm": [2157, 2864], "bonded_neighbours_Å": {"F84": "Si49 1.64", "Cl87": "H88 1.29", "H88": "Cl87 1.29"}, "hirshfeld_charges_e": {"F84": -0.16, "Cl87": -0.1, "H88": 0.08}, "gap_eV": {"r²SCAN+rVV10": 2.05, "HSE06-D3(BJ)": 2.49}, "dipole_e_Å": -0.35}, {"state": "the path's start", "is": "a minimum", "energy_eV": -0.2, "lengths_Å": {"Si49–Cl87": 4.76, "Si46–H88": 5.06, "Cl87–H88": 1.28, "Si49–Si46": 2.38}}, {"state": "the saddle", "is": "a saddle", "energy_eV": 1.62, "lengths_Å": {"Si49–Cl87": 2.52, "Si46–H88": 2.05, "Cl87–H88": 1.44, "Si49–Si46": 2.9}, "angles_deg": {"H88–Cl87–Si49": 58, "Si46–Si49–Cl87": 80, "Cl87–H88–Si46": 174, "Si49–Si46–H88": 47}, "imaginary_wavenumber_per_cm": 457, "stiff_vibrations_per_cm": [2157], "bonded_neighbours_Å": {"Si46": "Si39 2.36, Si37 2.40, Si28 2.42, Si49 2.90", "Si49": "F84 1.61, F85 1.61, H86 1.80, Si58 2.31, Si46 2.90, Cl87 2.52", "Cl87": "H88 1.44, Si49 2.52", "H88": "Cl87 1.44"}, "hirshfeld_charges_e": {"Si46": -0.01, "Si49": 0.32, "Cl87": 0.03, "H88": 0.03}, "gap_eV": {"r²SCAN+rVV10": 1.77, "HSE06-D3(BJ)": 2.2}, "dipole_e_Å": -0.24}, {"state": "the path's end", "is": "a minimum", "energy_eV": -1.49, "lengths_Å": {"Si49–Cl87": 2.04, "Si46–H88": 1.49, "Cl87–H88": 2.96, "Si49–Si46": 4.81}, "stiff_vibrations_per_cm": [2140, 2192], "bonded_neighbours_Å": {"Si46": "H88 1.49, Si39 2.34, Si28 2.34, Si37 2.35", "Si49": "F85 1.59, F84 1.59, Cl87 2.04, Si58 2.33", "Cl87": "Si49 2.04", "H88": "Si46 1.49"}, "hirshfeld_charges_e": {"Si46": 0.05, "Si49": 0.41, "Cl87": -0.06, "H88": -0.08}, "gap_eV": {"r²SCAN+rVV10": 2.11, "HSE06-D3(BJ)": 2.55}, "dipole_e_Å": -0.32}]}, "structures": {"about": "Positions in Å of the reacting groups and the atoms that hold them, with the vacuum along +z. The minima and saddles are r²SCAN+rVV10's. The slab is periodic in its plane, so two bonded atoms may be printed a cell apart.", "the path's start": "Si28 5.77 4.06 11.12; Si37 3.86 1.34 12.98; Si39 7.73 1.29 13.01; Si46 5.81 2.65 13.04; Si49 6.19 3.71 15.14; Si58 7.75 5.46 14.93; F84 7.13 2.65 15.93; F85 5.02 3.71 16.27; H86 5.00 4.96 14.35; Cl87 3.43 2.35 18.76; H88 4.14 2.86 17.82", "the saddle": "Si28 5.76 4.04 11.18; Si37 3.88 1.34 13.05; Si39 7.68 1.35 13.05; Si46 5.80 2.77 13.23; Si49 6.38 4.19 15.69; Si58 7.98 5.63 14.84; F84 7.27 2.97 16.25; F85 6.03 4.99 17.05; H86 4.99 5.00 14.90; Cl87 4.49 2.72 16.47; H88 4.96 2.72 15.11", "the path's end": "Si28 5.76 4.08 11.03; Si37 3.86 1.34 12.96; Si39 7.71 1.33 12.95; Si46 5.79 2.67 12.90; Si49 6.82 5.04 16.97; Si58 8.03 5.69 15.08; F84 7.97 5.00 18.06; F85 5.77 6.10 17.51; H86 5.03 5.07 15.18; Cl87 5.94 3.20 17.06; H88 5.84 3.53 14.12"}, "run_times": ["search for the lowest product with the learned potential PET-MAD and D3(BJ), 2 runs (86 to 88 atoms): 248 to 353 s each on 16 vCPUs (AMD EPYC).", "relaxations with the learned potential PET-MAD and D3(BJ) (86 atoms): 125 s on 8 vCPUs (AMD EPYC).", "search for the step's paths with the learned potential PET-MAD and D3(BJ) (88 atoms): 2,556 s on 16 vCPUs (AMD EPYC).", "starts for a second search with the learned potential PET-MAD and D3(BJ) (88 atoms): 264 s on 8 vCPUs (AMD EPYC).", "searches for saddles and their ends with a learned potential, and not DFT (88 atoms): 44 s on one shared H100.", "single points on a second search's paths with the learned potential PET-MAD and D3(BJ) (88 atoms): 48 s on 4 vCPUs (AMD EPYC).", "first guesses at the step's saddles with the learned potential PET-MAD and D3(BJ) (88 atoms): 255 s on 16 vCPUs (AMD EPYC).", "relaxations with a learned potential, and not DFT (88 atoms): 41 s on one shared H100.", "checks of the proposed structures with the learned potential PET-MAD and D3(BJ) (88 atoms): 20 s on 8 vCPUs (AMD EPYC).", "single points of a molecule or a capped cluster in HSE06-D3(BJ), ωB97M-V, r²SCAN+rVV10, in a triple-zeta basis, in PySCF, 2 runs (2 to 25 atoms): 6 to 216 s each on 8 vCPUs (AMD EPYC).", "CCSD(T) of a molecule or a capped cluster in a triple-zeta basis, with MP2 in a quadruple-zeta one, in PySCF, 4 runs (25 to 27 atoms): 1,146 to 2,187 s each on 16 vCPUs (AMD EPYC, Intel Xeon).", "CCSD(T) of a molecule or a capped cluster in a triple-zeta basis, with MP2 in a quadruple-zeta one, in PySCF (2 atoms): 8 s on 8 vCPUs (AMD EPYC).", "single points of a molecule or a capped cluster in HSE06-D3(BJ), ωB97M-V, r²SCAN+rVV10, in a triple-zeta basis, in PySCF, 3 runs (27 atoms): 167 to 229 s each on 16 vCPUs (AMD EPYC, Intel Xeon)."]}